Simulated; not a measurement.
{"material": "amorphous SiO₂/largely crystalline HfO₂ with an oxide layer of 75% Gd and 25% Be", "family": "dipole layers between amorphous silica and largely crystalline hafnia", "design": {"dopant": "Be", "codopant": "Gd", "share": 75}, "added_cations_1e14_per_cm2": {"Be": 1.81, "Gd": 5.44}, "method": "Learned potentials made this structure. NEP89 quenched the two films, and PET-MAD relaxed them, and then, with every mass set to 25 u, melted the middle of the stack at 5000 K, held it at 3200 K for 4.5 ps, cooled it to 1400 K in 9 ps and then to 100 K, and relaxed it. r²SCAN in VASP at 420 eV (PAW, Γ point, dipole correction) then relaxed it for up to 12 steps, towards 0.12 eV/Å. Atoms tagged 0 stayed where the potentials put them, and those tagged 2 moved as one body. A threshold shift is the vacuum step of a blank, which is the same stack with a layer of HfO₂, less this stack's. The learned potential is poor for open 4f shells, so it melted Y in place of Gd, and only the DFT relaxation tells the two apart. There Gd is trivalent, with its 4f electrons held in the core, so their levels are left out of the gap. Our DFT code has no PAW file of Eu, Gd or Yb with 4f in the core, so VASP calculated these cells. The undoped ones are our DFT code's.", "check_against_measurements": "This method missed its check: for six elements, differences between mean shifts were 0.32 V off, where 0.25 was allowed and predicting no change gives 0.44. That supports a large change's direction, and not its size. The other quantities are unchecked. No measured shift was compared for Be. Measured with Gd alone, in other stacks: about −0.35 V from a cap of unknown dose, though +0.11 V without the gate's silicon overlayer (Caraveo-Frescas et al., Applied Physics Letters, 2012).", "limits": "There is no silicon channel, gate metal or fixed charge, and the layer was put at the interface by hand. The potentials have no explicit long-range electrostatics. PET-MAD's energies favour large dipoles more than r²SCAN's do, so it probably exaggerates differences between layers. The slab's free faces can set its gap. The melt's height is fixed by an assumed volume for each oxide, which the added thickness mostly repeats.", "note": "This is one small glass. Its step scatters from glass to glass by 0.6 to 1.2 V, depending on the layer, so only the mean of many is a prediction. A state's shares are of its weight inside VASP's PAW spheres, and another division would give other shares.", "zero_of_the_shifts": "The blank only adds HfO₂ to HfO₂, which should shift nothing, yet its vacuum step lies 0.26 ± 0.05 V from that of the stack with no layer, for an unknown cause. So the zero of these shifts is unsure by about that much, and those from the blank were mostly more negative than the measured ones.", "threshold_shift_of_all_cells_V": {"mean": -0.339, "standard_error": 0.062, "cells": 125, "mean_from_the_stack_with_no_layer": -0.072}, "r2SCAN": {"vacuum_step_hafnia_less_silica_eV": -0.68, "slab_gap_eV": 4.278, "highest_filled_state_shares": {"O": 0.94, "Si": 0.0, "Hf": 0.06, "Gd": 0.0, "Be": 0.0}, "lowest_empty_state_shares": {"O": 0.17, "Si": 0.0, "Hf": 0.68, "Gd": 0.15, "Be": 0.0}, "threshold_shift_V": -0.296, "largest_force_left_eV_per_angstrom": 0.215, "dopants": {"Be": {"effective_coordination_number": 2.96, "oxygen_bond_angstrom": 1.542, "share_of_its_oxygens_on_Si": 0.83, "share_of_its_oxygens_on_Hf": 0.0}, "Gd": {"effective_coordination_number": 5.07, "oxygen_bond_angstrom": 2.3, "share_of_its_oxygens_on_Si": 0.37, "share_of_its_oxygens_on_Hf": 0.67}}, "Si_O_Si_bridges": 41, "oxygens_on_one_Si": 14, "O_O_bonds": 0}, "structure_from_the_learned_potentials": {"cell_angstrom": [10.5, 10.5, 29.0], "elements": "O O O O O O Si O Si Si Si O O O O O Si Si Si O O O O O O Si Si Si O O O Si O O O O Si O O O O Si O O O O Si Si O O Si Si O O Si O O O O O Si Si Si Si O O O Si O O O Si O O Hf O O Hf O Hf O O O Hf O Hf O O O O Hf O Hf Hf Hf Hf O O O O O O Hf O O O Hf O Hf O O O O Hf O O Hf Hf O O O Hf O O Hf O Hf O O O Hf Hf O O O Hf Hf O O O O Hf O O O O Gd Gd O O O Be O Gd Be O O Gd Gd O O O Gd", "tags": "1011100110110100010100100110001000010111100100001000111100111110010101012111221222212211122121112112112221111211222212122112211221112212211122211111111111111111111", "positions_angstrom": [[8.455, 4.304, 11.97], [5.072, 6.774, 6.524], [4.662, 4.042, 10.531], [8.016, 2.738, 9.868], [0.168, 6.317, 17.003], [7.881, 7.636, 6.187], [1.552, 8.604, 6.529], [4.972, 6.644, 10.136], [3.952, 5.377, 9.886], [4.148, 9.952, 6.362], [7.314, 9.671, 11.153], [0.031, 8.258, 11.94], [2.979, 3.093, 6.431], [3.527, 10.323, 12.925], [3.766, 5.393, 8.254], [9.77, 1.144, 8.619], [4.413, 2.364, 6.663], [0.596, 7.542, 13.352], [8.202, 1.289, 9.022], [0.725, 4.137, 15.37], [1.189, 4.68, 8.013], [5.832, 3.13, 6.355], [1.685, 8.738, 13.787], [2.469, 7.542, 7.394], [9.342, 5.638, 5.466], [10.235, 4.886, 16.438], [1.531, 2.723, 15.526], [9.357, 4.074, 5.912], [6.7, 7.83, 8.378], [0.802, 9.751, 7.393], [0.83, 6.964, 9.762], [0.252, 5.694, 8.874], [4.373, 0.968, 5.814], [9.897, 6.681, 7.874], [2.63, 5.498, 5.931], [7.325, 5.553, 9.876], [3.447, 0.871, 8.816], [9.788, 10.022, 14.77], [0.587, 9.774, 9.959], [5.652, 4.451, 12.997], [8.74, 4.735, 15.835], [7.42, 2.819, 6.635], [1.883, 1.278, 8.633], [2.517, 5.366, 10.671], [0.444, 3.66, 5.824], [4.423, 2.023, 8.251], [1.805, 4.212, 6.556], [0.62, 0.262, 8.632], [5.937, 10.336, 11.812], [3.784, 10.035, 7.954], [9.432, 7.019, 6.333], [6.34, 7.835, 6.801], [4.928, 2.056, 12.348], [9.796, 4.752, 9.749], [6.534, 6.989, 9.794], [10.066, 4.026, 17.88], [8.34, 2.939, 5.226], [7.462, 1.465, 7.568], [1.393, 6.174, 12.953], [3.782, 0.653, 10.382], [4.456, 0.556, 11.835], [8.34, 4.329, 10.332], [1.834, 4.838, 12.103], [3.541, 6.37, 6.979], [8.438, 3.956, 7.31], [7.606, 0.007, 9.777], [2.795, 9.296, 5.657], [4.583, 3.687, 12.133], [5.598, 9.187, 6.237], [8.39, 10.084, 12.263], [0.24, 7.899, 5.79], [1.043, 8.305, 10.625], [7.873, 3.039, 21.755], [0.622, 3.802, 12.074], [5.462, 7.052, 16.373], [1.554, 10.044, 17.238], [7.873, 10.04, 21.756], [4.035, 1.285, 22.253], [5.639, 4.987, 15.978], [1.369, 6.534, 23.348], [7.917, 1.287, 23.713], [10.401, 6.536, 21.954], [10.4, 3.036, 21.956], [4.872, 3.08, 19.409], [2.664, 4.785, 23.724], [1.37, 3.034, 23.348], [6.486, 8.022, 19.774], [4.186, 4.844, 20.19], [9.346, 9.167, 17.125], [7.916, 4.786, 23.711], [6.624, 3.034, 23.342], [1.43, 7.659, 19.19], [9.287, 4.785, 22.24], [10.364, 6.353, 19.018], [1.294, 3.058, 18.852], [5.282, 9.799, 19.6], [0.223, 1.285, 23.768], [9.823, 7.357, 14.312], [8.546, 1.334, 16.933], [5.477, 1.284, 23.774], [7.046, 10.491, 18.827], [5.808, 2.336, 17.575], [1.37, 10.034, 23.348], [0.223, 4.786, 23.77], [2.623, 6.538, 21.766], [0.837, 1.341, 19.659], [10.366, 0.408, 16.474], [9.499, 8.193, 20.031], [4.998, 3.051, 15.825], [10.399, 10.034, 21.957], [9.244, 2.029, 13.015], [1.071, 1.357, 14.736], [5.148, 10.034, 21.961], [6.624, 6.533, 23.342], [2.664, 1.288, 23.725], [5.476, 8.283, 23.773], [8.413, 8.517, 15.351], [9.287, 1.285, 22.241], [3.778, 8.462, 20.118], [2.622, 3.039, 21.765], [7.874, 6.538, 21.755], [3.087, 6.499, 19.505], [8.223, 6.654, 18.286], [2.664, 8.287, 23.722], [4.036, 8.284, 22.251], [4.181, 8.096, 15.443], [7.228, 5.985, 19.843], [5.477, 4.784, 23.773], [7.916, 8.286, 23.71], [3.22, 3.087, 18.373], [8.104, 8.74, 18.704], [6.414, 0.27, 16.775], [0.222, 8.283, 23.77], [5.148, 3.034, 21.961], [9.079, 5.138, 20.158], [6.624, 10.033, 23.343], [9.287, 8.284, 22.24], [4.638, 10.015, 17.741], [4.522, 1.182, 20.125], [4.361, 6.633, 18.017], [5.148, 6.534, 21.959], [4.035, 4.784, 22.252], [2.622, 10.041, 21.766], [7.053, 7.073, 14.878], [6.819, 8.601, 16.948], [4.933, 0.942, 15.505], [1.678, 9.819, 19.524], [10.472, 0.25, 12.946], [1.045, 2.18, 17.007], [7.227, 10.158, 14.98], [1.468, 5.097, 19.418], [2.721, 9.035, 12.628], [3.083, 3.027, 15.387], [3.24, 9.942, 15.712], [9.698, 3.381, 12.409], [7.103, 8.091, 10.87], [2.514, 8.503, 11.223], [7.215, 1.249, 13.492], [7.881, 3.357, 17.362], [6.851, 2.838, 14.99], [3.104, 4.007, 12.715], [6.602, 4.233, 19.121], [7.32, 5.042, 14.146]]}, "structure_after_r2SCAN": {"cell_angstrom": [10.5, 10.5, 29.0], "elements": "O O O O O O Si O Si Si Si O O O O O Si Si Si O O O O O O Si Si Si O O O Si O O O O Si O O O O Si O O O O Si Si O O Si Si O O Si O O O O O Si Si Si Si O O O Si O O O Si O O Hf O O Hf O Hf O O O Hf O Hf O O O O Hf O Hf Hf Hf Hf O O O O O O Hf O O O Hf O Hf O O O O Hf O O Hf Hf O O O Hf O O Hf O Hf O O O Hf Hf O O O Hf Hf O O O O Hf O O O O Gd Gd O O O Be O Gd Be O O Gd Gd O O O Gd", "tags": "1011100110110100010100100110001000010111100100001000111100111110010101012111221222212211122121112112112221111211222212122112211221112212211122211111111111111111111", "positions_angstrom": [[8.591, 4.262, 11.902], [5.072, 6.774, 6.524], [4.787, 3.983, 10.463], [8.014, 2.712, 9.859], [0.769, 6.103, 16.666], [7.881, 7.636, 6.187], [1.552, 8.604, 6.529], [5.031, 6.592, 10.135], [4.035, 5.31, 9.86], [4.148, 9.952, 6.362], [7.398, 9.588, 11.063], [0.245, 8.209, 11.962], [2.979, 3.093, 6.431], [3.704, 10.184, 12.888], [3.766, 5.393, 8.254], [9.77, 1.144, 8.619], [4.413, 2.364, 6.663], [0.877, 7.391, 13.307], [8.202, 1.289, 9.022], [1.241, 3.956, 14.998], [1.189, 4.68, 8.013], [5.832, 3.13, 6.355], [2.075, 8.424, 13.742], [2.469, 7.542, 7.394], [9.342, 5.638, 5.466], [10.768, 4.703, 16.078], [1.982, 2.509, 15.108], [9.357, 4.074, 5.912], [6.7, 7.83, 8.378], [0.802, 9.751, 7.393], [0.871, 6.945, 9.74], [0.252, 5.694, 8.874], [4.373, 0.968, 5.814], [9.897, 6.681, 7.874], [2.63, 5.498, 5.931], [7.355, 5.498, 9.811], [3.447, 0.871, 8.816], [10.158, 9.814, 14.478], [0.631, 9.771, 9.975], [5.825, 4.25, 12.93], [9.26, 4.554, 15.526], [7.42, 2.819, 6.635], [1.883, 1.278, 8.633], [2.58, 5.256, 10.571], [0.444, 3.66, 5.824], [4.423, 2.023, 8.251], [1.805, 4.212, 6.556], [0.62, 0.262, 8.632], [5.994, 10.185, 11.677], [3.784, 10.035, 7.954], [9.432, 7.019, 6.333], [6.34, 7.835, 6.801], [5.063, 1.929, 12.223], [9.816, 4.717, 9.706], [6.58, 6.94, 9.768], [10.677, 3.822, 17.519], [8.34, 2.939, 5.226], [7.462, 1.465, 7.568], [1.518, 5.983, 12.814], [3.757, 0.609, 10.372], [4.553, 0.447, 11.759], [8.37, 4.297, 10.288], [1.937, 4.661, 11.978], [3.541, 6.37, 6.979], [8.438, 3.956, 7.31], [7.633, -0.046, 9.692], [2.795, 9.296, 5.657], [4.721, 3.556, 12.061], [5.598, 9.187, 6.237], [8.498, 10.025, 12.121], [0.24, 7.899, 5.79], [1.158, 8.277, 10.592], [8.507, 2.825, 21.428], [0.737, 3.611, 11.874], [5.901, 6.912, 16.125], [1.962, 9.846, 17.003], [8.506, 9.826, 21.429], [4.668, 1.072, 21.925], [5.961, 4.845, 15.802], [2.003, 6.321, 23.02], [8.55, 1.074, 23.385], [11.035, 6.323, 21.626], [11.034, 2.822, 21.628], [5.475, 2.873, 19.156], [3.297, 4.571, 23.396], [2.003, 2.821, 23.021], [7.084, 7.81, 19.53], [4.712, 4.592, 19.879], [9.814, 8.999, 16.847], [8.55, 4.573, 23.384], [7.257, 2.82, 23.015], [2.02, 7.378, 18.846], [9.92, 4.572, 21.913], [10.961, 6.108, 18.656], [1.926, 2.871, 18.391], [5.798, 9.572, 19.33], [0.857, 1.071, 23.441], [10.125, 7.133, 14.258], [9.101, 1.126, 16.697], [6.111, 1.07, 23.446], [7.556, 10.272, 18.592], [6.39, 2.068, 17.446], [2.003, 9.82, 23.021], [0.856, 4.572, 23.442], [3.257, 6.325, 21.439], [1.385, 1.251, 19.295], [10.819, 0.2, 16.148], [10.176, 8.111, 19.704], [5.292, 2.908, 15.864], [11.033, 9.821, 21.63], [9.327, 1.977, 12.904], [1.379, 1.201, 14.342], [5.781, 9.821, 21.633], [7.257, 6.32, 23.014], [3.298, 1.074, 23.398], [6.11, 8.07, 23.446], [8.765, 8.376, 15.141], [9.92, 1.072, 21.913], [4.367, 8.21, 19.843], [3.255, 2.826, 21.438], [8.508, 6.325, 21.428], [3.645, 6.276, 19.243], [8.844, 6.496, 18.023], [3.298, 8.073, 23.395], [4.67, 8.071, 21.924], [4.631, 7.955, 15.198], [7.833, 5.797, 19.55], [6.11, 4.571, 23.446], [8.549, 8.073, 23.383], [3.952, 2.937, 17.83], [8.654, 8.562, 18.455], [6.86, 0.119, 16.595], [0.856, 8.07, 23.443], [5.781, 2.821, 21.633], [9.686, 4.932, 19.831], [7.257, 9.82, 23.015], [9.921, 8.071, 21.913], [5.14, 9.828, 17.485], [5.082, 0.982, 19.828], [4.944, 6.472, 17.821], [5.782, 6.32, 21.632], [4.668, 4.571, 21.925], [3.255, 9.827, 21.439], [7.4, 6.939, 14.647], [7.307, 8.395, 16.752], [5.414, 0.852, 15.298], [1.965, 9.565, 19.301], [10.615, 0.234, 12.631], [1.62, 1.951, 16.616], [7.61, 10.033, 14.811], [2.063, 4.836, 19.052], [2.938, 8.875, 12.548], [3.55, 2.73, 14.968], [3.664, 9.786, 15.465], [9.814, 3.281, 12.275], [7.229, 8.0, 10.821], [2.657, 8.481, 11.101], [7.275, 1.186, 13.418], [8.421, 3.158, 17.081], [7.221, 2.739, 15.014], [3.211, 3.841, 12.57], [7.155, 4.053, 18.885], [7.596, 4.86, 14.007]]}, "run_times": ["melt and quench of 2 cells with the learned potential PET-MAD, 64 runs (163 atoms): 2,070 to 7,181 s each on 4 vCPUs (AMD EPYC, Intel Xeon).", "r²SCAN relaxation in VASP, 127 runs (163 atoms): 736 to 7,932 s each on 16 vCPUs (AMD EPYC, Intel Xeon).", "HSE06 single point in VASP, 4 runs (163 atoms): 1,262 to 3,246 s each on 16 vCPUs (AMD EPYC)."]}